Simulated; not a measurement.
{"formula": "BaAuGa2Ge", "space_group": "I-4m2", "property": "relaxed structure and formation energy", "method": {"name": "r²SCAN", "program": "dft", "known_error": "On alloys and other crystals with few anions or none in our tests, it missed measured formation enthalpies by 0.05 eV per atom and volumes by 1.5% on average. Its competing phases and elements may have used any of our builds. Put on one zero, their energies agreed within 0.13 meV per atom in nine of ten, but about one magnetic run in fifty ended in another state."}, "notes": ["A learned potential took the relaxation's first steps, and DFT finished it. No distortion of lower symmetry was looked for, except any that an order of spins or orbitals brings, so the crystal may be unstable against one.", "The values with spin–orbit coupling rest on a further run, with no atom moved. All the others leave it out.", "The hull is built from a list of measured and predicted phases of these elements, in the same method. Most of those were relaxed by a learned potential and then loosely by DFT, which in a few left the potential's cell as it was.", "In our tests the cohesive energies of 22 transition metals missed by 0.4 eV per atom on average, and a compound carries its elements' errors in proportion.", "The states at the Fermi level are averaged over about 0.1 eV.", "The formation energy is relative to bcc Ba, fcc Au, α-Ga and diamond Ge."], "values": {"formation_energy_eV_per_atom": -0.507, "energy_above_hull_meV_per_atom": 75, "cohesive_energy_eV_per_atom": 3.51, "band_gap_eV": 0.0, "states_at_fermi_level_per_eV_per_atom": 0.34, "unenhanced_sommerfeld_coefficient_mJ_per_K2_per_mol_of_atoms": 0.8, "density_g_per_cm3": 7.95, "volume_Å3_per_atom": 22.83, "magnetic_order": "none", "formation_energy_with_spin_orbit_eV_per_atom": -0.513, "band_gap_with_spin_orbit_eV": 0.0, "states_at_fermi_level_with_spin_orbit_per_eV_per_atom": 0.37, "dimensions_of_bonding": 3, "is_polar": false, "nearest_neighbours_Å": {"Ga–Ga": 2.65, "Au–Ga": 2.67, "Ga–Ge": 2.67, "Ba–Ga": 3.53}, "neighbours": {"Ba": "8 Ga at 3.53 Å, 4 Au at 3.53 Å and 4 Ge at 3.53 Å", "Au": "4 Ga at 2.67 Å, 4 Ge at 3.27 Å and 4 Ba at 3.53 Å", "Ga": "1 Ga at 2.65 Å, 2 Au at 2.67 Å, 2 Ge at 2.67 Å and 4 Ba at 3.53 Å", "Ge": "4 Ga at 2.67 Å, 4 Au at 3.27 Å and 4 Ba at 3.53 Å [distorted cuboctahedron]"}, "lowest_mixture_of_other_formulas": [{"formula": "BaAuGa3", "space_group": "Cmcm", "share_of_atoms": 0.627, "formation_energy_eV_per_atom": -0.594, "structure_is_by_analogy": true}, {"formula": "Ba4Au3Ge20", "space_group": "Pm-3n", "share_of_atoms": 0.204, "formation_energy_eV_per_atom": -0.365, "structure_is_from": "the Materials Project"}, {"formula": "Ba2AuGe3", "space_group": "Fmmm", "share_of_atoms": 0.097, "formation_energy_eV_per_atom": -0.731, "structure_is_from": "OQMD"}, {"formula": "BaAu3Ga2", "space_group": "Cmcm", "share_of_atoms": 0.071, "formation_energy_eV_per_atom": -0.591, "structure_is_from": "Alexandria"}], "energy_above_that_mixture_meV_per_atom": 53}, "structure": {"cell": {"a": 4.625, "c": 10.671}, "sites": [["Ba", "2a", 0, 0, 0], ["Au", "2c", 0, 0.5, 0.25], ["Ga", "4e", 0, 0, 0.3758], ["Ge", "2d", 0, 0.5, 0.75]], "relaxed_in": "r²SCAN", "before_relaxation": {"source": "a calculated one from the Alexandria database", "space_group": "I-4m2", "cell": {"a": 4.672, "c": 10.791}, "sites": [["Ba", "2a", 0, 0, 0], ["Au", "2c", 0, 0.5, 0.25], ["Ga", "4e", 0, 0, 0.3762], ["Ge", "2d", 0, 0.5, 0.75]]}}, "notes_on_the_results": {"notes": ["The crystal lies 75 meV per atom above another structure of this formula, one built by analogy with a form of BaAuIn₂Ge, in space group I4mm. That structure has a formation energy of −0.582 eV per atom and 22.6 Å³ per atom, and is listed with 5 atoms in its primitive cell. On its own mesh of k-points, that structure's gap is zero in r²SCAN.", "No moments survive from a start with parallel spins."]}, "run_times": {"relaxation_and_ground_state": ["The learned potential PET-MAD, first guess at the structure, which DFT may not use (5 atoms): 10 s on 4 vCPUs (AMD EPYC).", "r²SCAN single point, 4 runs (5 atoms): from 11 s (288 k-points, light settings) to 18 s (288 k-points, spin-polarised, light settings) on 4 vCPUs (Intel Xeon), summing to 60 s.", "r²SCAN relaxation (5 atoms, 400 k-points, 5 steps): 27 s on 4 vCPUs (Intel Xeon).", "r²SCAN single point with band energies (5 atoms, 400 k-points, bands at 172 k-points): 41 s on 4 vCPUs (Intel Xeon).", "r²SCAN single point with density of states (5 atoms, 243 k-points, 1,944-point k-mesh for the density of states): 35 s on 4 vCPUs (Intel Xeon).", "r²SCAN+SOC single point with density of states (5 atoms, 243 k-points, 1,944-point k-mesh for the density of states): 74 s on 16 vCPUs (Intel Xeon).", "Together these used 31 vCPU-minutes."]}}